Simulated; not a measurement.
{"formula": "CsPb2BiBr8", "space_group": "P2/m", "property": "refractive index and optical absorption", "method": {"name": "r²SCAN+rVV10 by independent particles, moved to HSE06's gap, without excitons, local fields, phonons or spin–orbit coupling", "program": "dft", "known_error": "In our tests on 54 crystals with direct gaps over 1.2 eV, it missed the refractive index measured below the gap by 3% on average, while Abbe numbers were about a quarter too high, and absorption near the edge was often only half the measured."}, "notes": ["If p, d or f levels of Pb and Bi form a band edge, spin–orbit coupling mixes them, which can shrink the spread between polarisations.", "The onsets share the error of HSE06's gap. In our tests on ten halides of Tl or Pb, HSE06 without spin–orbit coupling missed the measured gap by 0.3 eV on average, either way.", "If this is a halide perovskite, its gap with the coupling is far too narrow: in our tests by 0.5 eV with germanium, and in static cubic cells by 1.1 to 2.1 with tin and 1.5 with lead.", "Coordinates of k are in the reciprocal axes of the conventional cell.", "The remaining notes are on the crystal's structure and ground state.", "Without spin–orbit coupling, the gap in r²SCAN+rVV10 of a compound of Pb, Bi or Po can be far wider than the real one, as it is in PbTe and Bi₂Te₃.", "With spin–orbit coupling a gap in r²SCAN+rVV10 is usually too narrow, so it needn't be nearer the real one than the gap without."], "caution": "Some of these results are doubtful; see the notes after them.", "structure": {"cell": {"a": 6.974, "b": 9.379, "c": 7.022, "beta": 90.56}, "sites": [["Cs", "1a", 0, 0, 0], ["Pb", "2l", 0.5, 0.2502, 0.5], ["Bi", "1b", 0, 0.5, 0], ["Br", "2m", 0.2555, 0, 0.584], ["Br", "2n", 0.2306, 0.5, 0.6568], ["Br", "4o", 0.2635, 0.2917, 0.1427]], "relaxed_in": "r²SCAN+rVV10", "starting_structure": "a calculated one from the Alexandria database"}, "values": {"refractive_index_at_long_wavelengths": 2.13, "electronic_permittivity": 4.52, "refractive_index_at_589_nm": 2.26, "refractive_index_at_589_nm_by_polarisation": {"at 37° from c": 2.2, "along b": 2.24, "at 37° from a": 2.35}, "birefringence_at_long_wavelengths": 0.119, "birefringence_at_589_nm": 0.154, "abbe_number": 10, "onset_of_direct_absorption_at_1_per_μm_eV": 3.15, "onset_above_band_gap_eV": 0.25, "onset_of_direct_absorption_at_10_per_μm_eV": 3.44, "direct_absorption_at_589_nm_per_μm": 0, "efficiency_of_an_ideal_solar_cell_0.5_μm_thick_by_direct_absorption_percent": 2.8}, "ground_state": {"method": "r²SCAN+rVV10", "program": "dft", "energy_above_hull_meV_per_atom": 91, "magnetic_order": "none"}, "notes_on_the_results": {"notes": ["Every transition is moved up by 0.42 eV, which makes the least direct gap 3.15 eV, as in HSE06. The band gap in HSE06 is 2.90 eV, and without phonons nothing is absorbed between the two.", "The transition across r²SCAN+rVV10's least direct gap, at the zone-boundary point k = (0.5, 0, 0), is allowed: its Kane energy 2|p|²/m is 1.82 eV, as a mean over polarisations.", "Some polarisation reaches 1 per μm at 3.15 eV, and at 3.39 eV all of them do, a spread of 0.24 eV. The first polarisation lies at 24° from c and the last at 28° from a, 85° apart.", "Up to 10 eV, the mean ε₂, smoothed by 0.1 eV, has peaks of 7.2 at 4.9 eV and 6.0 at 5.9 eV.", "Sunlight (AM1.5G) offers 2.4 mA/cm² above the band gap of 2.90 eV, of which a film 500 nm thick on a mirror, with no reflection at its front, absorbs 1.2 by direct transitions. With only the radiative loss of a perfect absorber with that gap, a film's efficiency would be 2.8%.", "Spin–orbit coupling, which is left out, narrows the least direct gap by 0.83 eV, and may move the onsets by as much. The Abbe number would be lower, with the edge so near to blue light. A solar cell's efficiency could be far from this one."]}, "run_times": {"this_property": ["HSE06 single point with band energies (12 atoms, 24 k-points, bands at 6 k-points): 11 s on 16 vCPUs (AMD EPYC).", "r²SCAN+rVV10 single point with independent-particle optics (12 atoms, 36 k-points, 18-point k-mesh for the optics, 132 bands, k·p interpolation between the k-points): 42 s on 4 vCPUs (AMD EPYC).", "r²SCAN+rVV10 single point with independent-particle optics (12 atoms, 36 k-points, 1 k-point for the optics, 31 empty bands): 21 s on 4 vCPUs (AMD EPYC).", "Together these used 7.1 vCPU-minutes."]}}